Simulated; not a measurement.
{"formula": "C17H11MnN5S2", "space_group": "C2/c", "property": "effective masses", "method": {"name": "r²SCAN+rVV10 without spin–orbit coupling or phonons, as the bare bands' conductivity masses, averaged over each edge's carriers at 300 K", "program": "The DFT code and BoltzTraP2 26.3.1"}, "notes": ["A carrier's mass is the harmonic mean over directions.", "The distance to the next band is the least at one k-point, among the states within 0.1 eV of the edge.", "A density-of-states mass is that of one band with both spins which would hold as many carriers.", "The moments are held in their order, which a real crystal may have lost at 300 K. Another order, even of nearly the same energy, can halve or double a heavy mass.", "Values are capped at 50 mₑ. A heavier mass is only rough, and the interpolation's noise can make it far too light.", "Coordinates of k are in the reciprocal axes of the conventional cell.", "The remaining notes are on the crystal's structure and ground state.", "Without a U, the gap in r²SCAN+rVV10 of a compound with moments on an open d shell can be several times too narrow.", "r²SCAN+rVV10 can choose the wrong magnetic order, or give one to a crystal that really has none."], "caution": "Some of these results are doubtful; see the notes after them.", "values": {"electron_mass_mₑ": 1.8, "electron_masses_by_direction_mₑ": {"at 5° from c": 0.84, "along b": 3.1, "at 5° from the normal to the bc plane": 5.4}, "electron_density_of_states_mass_mₑ": 1.3, "effective_density_of_conduction_states_at_300_K_per_cm3": 3.7e+19, "conduction_bottom_at": "Γ", "distance_to_the_next_conduction_band_of_its_spin_eV": 0.22, "distance_to_the_conduction_bottom_of_the_other_spin_eV": 0.28, "hole_mass_mₑ": "over 50", "hole_masses_by_direction_mₑ": {"along c": "over 50", "along b": "over 50", "normal to the bc plane": "over 50"}, "hole_density_of_states_mass_mₑ": 14, "effective_density_of_valence_states_at_300_K_per_cm3": 1.3e+21, "valence_top_at": "zone-boundary point k = (0.5, 0.5, 0)", "distance_to_the_next_valence_band_of_its_spin_eV": 0.0, "distance_to_the_valence_top_of_the_other_spin_eV": 1.14}, "structure": {"cell": {"a": 13.15, "b": 9.478, "c": 14.428, "beta": 111.81}, "sites": [["Mn", "4e", 0, 0.1543, 0.25], ["C", "4e", 0, 0.6357, 0.25], ["C", "8f", 0.0462, 0.1442, 0.8363], ["C", "8f", 0.0469, 0.2911, 0.8392], ["C", "8f", 0.0934, 0.0535, 0.9252], ["C", "8f", 0.1213, 0.1758, 0.4836], ["C", "8f", 0.132, 0.3728, 0.1738], ["C", "8f", 0.1454, 0.1064, 0.0212], ["C", "8f", 0.1739, 0.1314, 0.5815], ["C", "8f", 0.1865, 0.0126, 0.1002], ["N", "4e", 0, 0.9257, 0.25], ["N", "8f", 0.0825, 0.0861, 0.4073], ["N", "8f", 0.1028, 0.2874, 0.2182], ["H", "4e", 0, 0.5214, 0.25], ["H", "8f", 0.0823, 0.3478, 0.9091], ["H", "8f", 0.1086, 0.2871, 0.4652], ["H", "8f", 0.1541, 0.219, 0.0343], ["H", "8f", 0.2042, 0.2082, 0.641], ["H", "8f", 0.2269, 0.0517, 0.1758], ["S", "8f", 0.174, 0.4883, 0.1144]], "relaxed_in": "r²SCAN+rVV10", "starting_structure": "a measured one from the Crystallography Open Database"}, "ground_state": {"method": "r²SCAN+rVV10", "program": "dft", "energy_above_hull_meV_per_atom": 212, "magnetic_order": "ferromagnetic", "kind_of_order_is_decided_in_this_method": false}, "notes_on_the_results": {"notes": ["Holes, whose edge lies at the zone-boundary point k = (0.5, 0.5, 0): 52 mₑ along c, 270 along b and 1500 normal to the bc plane, with a harmonic mean of 130. Their density-of-states mass, that of one band with both spins which would hold as many carriers as all their valleys do, is 13.6 mₑ. At the edge's own wavevector, the next band of its spin lies 0.03 eV lower. Among the states within 0.1 eV of the edge, that vertical distance falls to zero. The other spin's edge lies about 1.14 eV lower.", "The gap of these bands, 1.06 eV, is well under HSE06's, 2.54, but HSE06 can overstate the gaps of such compounds, so either may be the nearer.", "The remaining notes are on the crystal's structure and ground state.", "Its volume ends 7% smaller than in the measured structure from which it began. The calculation leaves out thermal and zero-point expansion.", "The magnetic order is undecided, since the lowest states are too close to rank with confidence. The spins lie 7.8 Å or more apart and hardly couple, so they would be paramagnetic at all but the lowest temperatures.", "The gap depends on the order: in r²SCAN+rVV10 and on the same k-points, another state, with opposed spins and no net moment, has a gap that is 0.14 eV wider."], "on_the_method": {"known_error": "We have no test on magnets or on crystals of molecules or on bands as narrow as its holes', whose masses depend strongly on the functional, and whose real carriers often hop as small polarons."}}, "run_times": {"this_property": ["r²SCAN+rVV10 single point with band energies, 7 runs (72 atoms, 48 k-points, spin-polarised): from 24 s (bands at 1 k-point) to 4.6 min (bands at 320 k-points) on 16 vCPUs, summing to 13 min.", "BoltzTraP2, band interpolation and Boltzmann transport (72 atoms, 6 bands, 650 irreducible k-points): 20 s on 4 vCPUs (AMD EPYC).", "Together these used 3.5 vCPU-hours."]}}